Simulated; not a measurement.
{"material": "amorphous Si₄₉Al₃₄Ca₁₇ oxide", "nominal_atomic_percent": {"Al": 12.78, "Ca": 6.39, "O": 62.41, "Si": 18.42}, "how_its_cells_were_made": "The learned potential PET-MAD-S 1.6 cooled 6 melts of about 97 atoms (starting temperature 3800 to 4400 K) at 84 to 96 K/ps, with its pressure corrected to DFT's, to 45% of their starting temperature, and then to 300 K in a few ps. VASP, in r²SCAN+rVV10 without spin, then relaxed each glass's atoms and volume at 0 K. Springs kept the hot anions from pairing. So fast a quench leaves more disorder than a real glass has, and the composition may really crystallise or unmix.", "cell": "Number 3 of 6. One cell's values scatter about the glass's.", "atoms_in_the_cell": {"Al": 14, "Ca": 7, "O": 64, "Si": 18}, "structure": {"method": "A learned potential's quench, last relaxed in r²SCAN+rVV10 by our DFT code.", "cubic_cell_side_angstrom": 11.382, "positions_angstrom": {"Al": [[7.7, 7.77, 2.22], [7.79, 7.03, 10.67], [10.46, 10.82, 9.28], [7.9, 3.61, 8.32], [9.94, 2.24, 10.16], [0.58, 8.72, 7.41], [3.02, 2.22, 2.08], [5.09, 10.87, 4.42], [6.17, 9.21, 9.09], [6.27, 6.33, 8.22], [3.49, 7.29, 0.13], [0.38, 4.46, 5.83], [0.44, 0.35, 6.72], [1.89, 2.5, 10.91]], "Ca": [[7.4, 0.46, 8.46], [10.03, 5.38, 8.24], [8.73, 4.29, 0.96], [5.64, 2.75, 4.05], [2.78, 9.16, 5.39], [4.56, 3.32, 8.08], [1.73, 5.1, 2.25]], "O": [[1.86, 4.94, 4.97], [11.29, 10.34, 7.71], [2.08, 2.43, 5.4], [4.56, 9.57, 8.76], [9.6, 8.21, 5.46], [1.23, 1.36, 7.87], [5.49, 3.43, 11.15], [2.37, 10.21, 9.93], [8.3, 2.04, 5.04], [9.62, 2.06, 0.51], [0.29, 2.74, 9.96], [4.92, 9.78, 5.83], [8.79, 10.75, 4.92], [0.73, 8.19, 5.71], [7.0, 5.59, 11.25], [9.44, 6.75, 10.18], [1.38, 9.79, 0.96], [8.74, 6.36, 2.16], [8.7, 0.97, 2.73], [9.45, 0.87, 9.16], [1.6, 11.22, 5.45], [6.02, 7.77, 2.56], [4.38, 9.78, 3.25], [6.51, 0.45, 4.15], [4.32, 3.81, 5.83], [10.82, 5.92, 6.16], [6.81, 3.47, 2.15], [2.6, 3.03, 9.33], [4.01, 0.8, 4.8], [6.85, 10.31, 10.24], [8.72, 10.87, 0.59], [2.08, 1.13, 3.07], [10.66, 3.45, 4.97], [7.08, 1.45, 0.55], [5.26, 5.22, 9.21], [7.66, 5.34, 7.98], [1.98, 7.16, 1.1], [5.68, 7.42, 6.97], [2.28, 0.92, 0.18], [2.3, 8.87, 7.66], [10.86, 7.94, 1.58], [2.21, 3.35, 0.98], [6.7, 7.58, 9.43], [9.19, 3.32, 7.15], [4.31, 8.66, 0.77], [3.39, 3.55, 3.37], [6.92, 9.72, 7.56], [0.37, 8.13, 10.6], [9.57, 9.36, 9.64], [7.11, 8.72, 5.13], [6.32, 10.17, 1.51], [8.96, 3.65, 9.77], [10.42, 1.13, 6.17], [10.98, 7.57, 8.27], [8.66, 8.91, 3.07], [6.6, 2.48, 8.2], [0.68, 4.01, 7.56], [4.73, 1.88, 1.82], [0.11, 11.29, 10.57], [3.12, 7.63, 9.86], [7.79, 8.36, 0.47], [11.03, 6.67, 3.74], [10.93, 5.19, 1.58], [4.34, 5.78, 0.3]], "Si": [[5.19, 9.06, 2.03], [5.99, 2.57, 1.08], [3.1, 9.04, 9.09], [10.37, 6.53, 2.24], [2.4, 1.01, 4.63], [7.41, 9.98, 0.33], [8.12, 0.65, 4.19], [8.55, 1.01, 1.12], [10.87, 7.24, 5.24], [1.18, 2.8, 8.51], [2.98, 3.75, 4.94], [0.82, 8.28, 0.76], [10.4, 7.99, 9.74], [9.68, 2.51, 5.84], [5.49, 5.05, 10.85], [1.55, 10.9, 11.13], [8.57, 9.16, 4.63], [6.13, 8.87, 6.4]]}}, "density": {"method": "The volume that VASP's r²SCAN+rVV10 gave after the learned potential's quench.", "known_error": "It was 4% from the measured density (root mean square) in 45 oxide glasses and dense films.", "g_per_cm3": 2.46}, "thermal_conductivity": {"method": "Calculated by the harmonic theory of Allen and Feldman, in r²SCAN+rVV10 without spin, by our plane-wave PAW DFT code. That relaxed the cell's atoms again at its volume, to 0.003 eV/Å, and found its force constants by perturbation theory, at 500 eV and Γ. They were interpolated to 4×4×4 wavevectors, with the long-ranged forces of the Born charges. A mode's diffusivity sums its couplings to the others by the heat flux, and we gave that sum's delta function a Gaussian's standard deviation of 1.4 meV, which is four spacings of the lower half of the modes. The modes have Bose–Einstein statistics, and the structure is frozen at every temperature. Anharmonicity, the long free paths of sound waves, any electrons' heat and a film's interfaces are left out.", "known_error": "It usually reads low, and it failed its check on films. For about 55 bulk oxide glasses at room temperature, it gave a median 0.8 of the measured value, and 0.65 to 1.1 for eight in ten. About a quarter of those were measured as diffusivities, which we multiplied by our own heat capacities. For 19 oxide and nitride films the median was 0.8 too, but that range was 0.5 to 1.6, and it predicted the changes between one laboratory's films no better than assuming none. In–Zn and In–Ga–Zn oxides read 0.45 to 0.75, and no oxide of Hf or Zr could be checked. Other temperatures are nearly unchecked, and the cold values can be much lower still, as Si₃N₄'s was at 100 K.", "at_300_k_w_per_m_k": 0.859, "along_x_y_and_z_at_300_k_w_per_m_k": [0.831, 0.815, 0.931], "by_temperature_w_per_m_k": {"100 K": 0.438, "150 K": 0.605, "200 K": 0.719, "250 K": 0.799, "300 K": 0.859, "400 K": 0.939, "500 K": 0.987, "600 K": 1.02}}, "dielectric_response": {"method": "Perturbation theory in r²SCAN+rVV10 by our DFT code, on a shifted 2×2×2 mesh, with the ions' part from the harmonic modes at Γ. One soft mode can dominate that part in a cell.", "known_error": "These weren't themselves checked against measurements. In 356 oxide cells both constants were a median 2% above those of a method in VASP, whose static constant erred by about 25% against measured oxides. That one was 1.6 to 1.8 times too high for five of nine films with much La or Zr, and only 0.4 to 0.6 of the four highest measured constants, those of Nb₂O₅, SrTa₂O₆, LaLuO₃ and a bismuth borate.", "electronic_dielectric_constant": 2.36, "static_dielectric_constant": 5.92, "mean_born_charges_e": {"Al": 2.58, "Ca": 2.33, "O": -1.68, "Si": 3.05}}, "run_times": ["r²SCAN+rVV10 relaxation, perturbation theory with a field and Allen–Feldman sums in our DFT code (103 atoms): 497 s on 16 vCPUs (AMD EPYC)."]}